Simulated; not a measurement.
{"formula": "La2NiIrZn4", "space_group": "Amm2", "property": "relaxed structure and formation energy", "method": {"name": "r²SCAN", "program": "dft", "known_error": "On alloys and other crystals with few anions or none in our tests, it missed measured formation enthalpies by 0.05 eV per atom and volumes by 1.5% on average. Its competing phases and elements may have used any of our builds. Put on one zero, their energies agreed within 0.13 meV per atom in nine of ten, but about one magnetic run in fifty ended in another state."}, "notes": ["A learned potential took the relaxation's first steps, and DFT finished it. No distortion of lower symmetry was looked for, except any that an order of spins or orbitals brings, so the crystal may be unstable against one.", "The values with spin–orbit coupling rest on a further run, with no atom moved. All the others leave it out.", "The hull is built from a list of measured and predicted phases of these elements, in the same method. Most of those were relaxed by a learned potential and then loosely by DFT, which in a few left the potential's cell as it was.", "In our tests the cohesive energies of 22 transition metals missed by 0.4 eV per atom on average, and a compound carries its elements' errors in proportion.", "The states at the Fermi level are averaged over about 0.1 eV.", "A label such as La1 counts that element's sites, in the structure's order.", "Our list of phases has no other structure of this formula, so none was compared."], "values": {"formation_energy_eV_per_atom": -0.483, "energy_above_hull_meV_per_atom": 10, "cohesive_energy_eV_per_atom": 3.67, "band_gap_eV": 0.0, "states_at_fermi_level_per_eV_per_atom": 0.46, "unenhanced_sommerfeld_coefficient_mJ_per_K2_per_mol_of_atoms": 1.09, "density_g_per_cm3": 8.56, "volume_Å3_per_atom": 19.17, "magnetic_order": "none", "formation_energy_with_spin_orbit_eV_per_atom": -0.475, "band_gap_with_spin_orbit_eV": 0.0, "states_at_fermi_level_with_spin_orbit_per_eV_per_atom": 0.47, "dimensions_of_bonding": 3, "is_polar": true, "nearest_neighbours_Å": {"Ni–Zn": 2.54, "Ir–Zn": 2.62, "La–Ni": 2.67, "La–Ir": 2.73}, "neighbours": {"La1": "3 Ni (1 at 2.67 and 2 at 3.06 Å), 10 Zn (2 at 3.15, 4 at 3.19 and 4 at 3.30 Å) and 4 La (2 at 3.99 and 2 at 4.05 Å)", "La2": "3 Ir (1 at 2.73 and 2 at 3.02 Å), 10 Zn (2 at 3.17, 4 at 3.27 and 4 at 3.40 Å) and 4 La (2 at 3.99 and 2 at 4.05 Å)", "Ni": "6 Zn at 2.54 Å and 3 La (1 at 2.67 and 2 at 3.06 Å)", "Ir": "6 Zn (4 at 2.62 and 2 at 2.66 Å) and 3 La (1 at 2.73 and 2 at 3.02 Å)", "Zn1": "2 Ni at 2.54 Å, 1 Ir at 2.66 Å, 3 Zn (2 at 2.78 and 1 at 2.90 Å) and 5 La (1 at 3.15, 2 at 3.27 and 2 at 3.30 Å)", "Zn2": "1 Ni at 2.54 Å, 2 Ir at 2.62 Å, 4 Zn (2 at 2.78, 1 at 3.18 and 1 at 3.32 Å) and 5 La (1 at 3.17, 2 at 3.19 and 2 at 3.40 Å)"}, "lowest_mixture_of_other_formulas": [{"formula": "LaIrZn", "space_group": "Pnma", "share_of_atoms": 0.375, "formation_energy_eV_per_atom": -0.681, "structure_is_by_analogy": true}, {"formula": "LaNi2Zn3", "space_group": "P6/mmm", "share_of_atoms": 0.25, "formation_energy_eV_per_atom": -0.367, "structure_is_by_analogy": true}, {"formula": "LaZn4", "space_group": "Cmcm", "share_of_atoms": 0.208, "formation_energy_eV_per_atom": -0.372, "structure_is_from": "the Materials Project"}, {"formula": "LaNiZn2", "space_group": "Cmcm", "share_of_atoms": 0.167, "formation_energy_eV_per_atom": -0.406, "structure_is_by_analogy": true}], "energy_above_that_mixture_meV_per_atom": 10}, "structure": {"cell": {"a": 7.626, "b": 4.051, "c": 9.928}, "sites": [["La", "2a", 0, 0, 0], ["La", "2b", 0.5, 0, 0.1167], ["Ni", "2a", 0, 0, 0.2688], ["Ir", "2b", 0.5, 0, 0.8418], ["Zn", "4c", 0.1902, 0, 0.7181], ["Zn", "4c", 0.2916, 0, 0.3929]], "relaxed_in": "r²SCAN", "before_relaxation": {"source": "a calculated one from the Open Quantum Materials Database", "space_group": "Amm2", "cell": {"a": 7.718, "b": 4.061, "c": 9.929}, "sites": [["La", "2a", 0, 0, 0], ["La", "2b", 0.5, 0, 0.122], ["Ni", "2a", 0, 0, 0.2762], ["Ir", "2b", 0.5, 0, 0.843], ["Zn", "4c", 0.1914, 0, 0.7161], ["Zn", "4c", 0.2924, 0, 0.4013]]}}, "notes_on_the_results": {"notes": ["The formation energy is relative to double hcp La, ferromagnetic fcc Ni, fcc Ir and hcp Zn.", "No lower state came from starting with parallel spins."]}, "run_times": {"relaxation_and_ground_state": ["The learned potential PET-OMat, first guess at the structure, which DFT may not use (8 atoms): 11 s on 4 vCPUs (AMD EPYC).", "r²SCAN single point, 5 runs (8 atoms): from 11 s (72 k-points, spin-polarised) to 40 s (240 k-points, spin-polarised, light settings) on 4 vCPUs (AMD EPYC), summing to 2.0 min.", "r²SCAN relaxation (8 atoms, 240 k-points, 8 steps): 20 s on 16 vCPUs (AMD EPYC).", "r²SCAN single point with band energies (8 atoms, 288 k-points, bands at 270 k-points): 17 s on 16 vCPUs (AMD EPYC).", "r²SCAN single point with density of states (8 atoms, 108 k-points, 864-point k-mesh for the density of states): 29 s on 4 vCPUs (AMD EPYC).", "r²SCAN+SOC single point with density of states (8 atoms, 108 k-points, 864-point k-mesh for the density of states): 25 s on 16 vCPUs (AMD EPYC).", "Together these used 27 vCPU-minutes."]}}